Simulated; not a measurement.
{"formula": "MgSnN2", "space_group": "Pna2_1", "property": "point defect", "of": {"defect": "interstitial H"}, "method": {"name": "DD-RSH-CAM supercell at one k-point, with the atoms held where r²SCAN left them after a search in PBEsol, and corrected for its size", "program": "VASP 6.6.1, with our DFT code for the band gap and the permittivities, and pydefect 0.10.1 for the correction", "known_error": "Hydrogen's levels were 0.13 eV from measured ones on average in eight semiconductors."}, "notes": ["Charges from +1 to −1 were calculated, in a supercell of 64 atoms whose images lie 10.6 Å apart. There, at one mean-value k-point, away from Γ, VASP relaxed eleven defect structures with PBEsol, and then, with r²SCAN, the best at each charge that the defect held. A relaxation stops, often at its first step in the second functional, once it is predicted to gain under 4 meV more in the first or 8 meV in the second, and that gain is counted. One that runs out of steps may have up to 50 meV left. The size correction (after Kumagai and Oba) uses a static permittivity of 8.8 to 10.4 by axis.", "VASP then ran DD-RSH-CAM on three of the defect's structures and on the perfect cell, with the atoms held. Those are the states that were stable in r²SCAN or might become so, and the hybrid hasn't tested any other charge. The valence-band top is the perfect cell's highest level, moved by r²SCAN's step from its k-point to the true top, and the gap of 2.7 eV is DD-RSH-CAM's by our DFT code. These values leave out spin–orbit coupling, which hardly changes the ground state's gap. DD-RSH-CAM's share of exact exchange falls from 100% at short range to 18% at long range, which is the inverse of the crystal's electronic permittivity, and is half way between at 0.4 Å.", "Only its likeliest places were calculated, so a lower one may have been missed. Only the nearest neighbours are listed, so longer bonds may be left out.", "A shallow level's depth isn't the hybrid's own, since the model takes its mass and permittivity from the study in r²SCAN.", "The remaining notes are on the crystal's structure and ground state.", "The gap in r²SCAN is typically 20 to 30% too narrow, by our tests."], "values": {"host_band_gap_eV": 2.7, "stable_charges": [1, 0], "transition_levels": [{"charges": "+1/0", "above_valence_band_eV": 2.68, "below_conduction_band_eV": 0.03, "kind": "shallow donor"}]}, "structure": {"cell": {"a": 5.913, "b": 6.878, "c": 5.477}, "sites": [["Mg", "4a", 0.0831, 0.1246, 0], ["Sn", "4a", 0.0834, 0.6257, 0.0029], ["N", "4a", 0.0788, 0.6221, 0.382], ["N", "4a", 0.0852, 0.1276, 0.3843]], "relaxed_in": "r²SCAN", "starting_structure": "a calculated one from the Materials Project"}, "ground_state": {"method": "r²SCAN", "program": "our DFT code", "energy_above_hull_meV_per_atom": 0, "magnetic_order": "none"}, "notes_on_the_results": {"notes": ["As the Fermi level rises through the gap, the defect's charge goes from +1 to 0. (+1/0) is shallow: no deeper state of its electron was found, and a hydrogen-like model with a calculated band mass of 0.19 free-electron masses binds it by roughly 0.029 eV. No negative state was found to be stable in the gap.", "Counting from the valence-band top, the study from r²SCAN's energies, in HSE06's gap of 2.3 eV, has (+1/0) shallow, about 0.029 eV from the conduction-band bottom by a hydrogen-like model.", "At a charge of +1, it has 1 N at 1.04 Å.", "In DD-RSH-CAM some of the charge is in a band at a charge of 0, so that state is left out.", "These further numbers aren't settled. A state at a charge of 0 isn't counted, since some of the charge is in a band. If it is counted, then by DD-RSH-CAM's own states, at +1, 0 and −1, (+1/0) lies 0.50 eV inside the conduction band. The energy of so spread an electron depends on the cell. At its one k-point, the perfect crystal's lowest empty level lies 1.07 eV above the conduction-band bottom, and the electron gains up to 0.34 eV by exchange with itself."]}, "run_times": {"this_property": ["Our DFT code, r²SCAN DFPT permittivity and Born charges with their ground state (16 atoms, 72 k-points, 294-point k-mesh for the density and further k-points of its own for the field's response): 92 s on 16 vCPUs (Intel Xeon).", "Our DFT code, RPA@r²SCAN dielectric matrix at one q-point with its ground state (16 atoms, 2 k-points, 929 empty bands, 150 eV screening cutoff): 19 s on 16 vCPUs (AMD EPYC).", "Our DFT code, DD-RSH-CAM single point (16 atoms, 54 k-points): 70 s on 16 vCPUs (AMD EPYC).", "Our DFT code, r²SCAN single point (16 atoms, 48 k-points): 25 s on 4 vCPUs (AMD EPYC 7R43).", "Our DFT code, HSE06 single point (16 atoms, 54 k-points): 64 s on 16 vCPUs (Intel Xeon).", "Our DFT code, r²SCAN single point with band energies (16 atoms, 108 k-points, bands at 4 k-points): 27 s on 4 vCPUs (Intel Xeon Platinum 8488C).", "Our DFT code, r²SCAN DFPT Γ-point phonons, permittivity and Born charges with their ground state (16 atoms, 72 k-points, 294-point k-mesh for the density and further k-points of its own for the field's response): 64 s on 16 vCPUs (AMD EPYC).", "pydefect, finite-size charge corrections, 13 runs: 2 s each on 4 vCPUs, summing to 26 s.", "Its runs, timed or not, include those on the perfect crystal, and the semilocal search for the defect's structures."]}}